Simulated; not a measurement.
{"formula": "Ca2Ag2Au15", "space_group": "R-3m", "property": "Mössbauer parameters", "of": {"nucleus": "197Au"}, "method": {"name": "r²SCAN", "program": "dft", "known_error": "Those of linear gold(I) were 11 to 38% too small, and those of square-planar gold(III) up to 1.9 mm/s off, most of all where the measured one is near zero."}, "notes": ["Spin–orbit coupling is left out, which can move the gradients at and beside Au. In our tests it moved some heavy elements' by next to nothing, and Bi's in Bi₂Se₃ by over half."], "values": {"sites": {"Au1": {"isomer_shift_mm_per_s": null, "quadrupole_splitting_mm_per_s": 2.02, "Vzz_1e21_V_per_m2": 17.3, "asymmetry": 0.78, "Vzz_axis": "at 61° to its shortest bond (to Au)"}, "Au2": {"isomer_shift_mm_per_s": null, "quadrupole_splitting_mm_per_s": -2.01, "Vzz_1e21_V_per_m2": -19.0, "asymmetry": 0.01, "Vzz_axis": "at 22° to its shortest bond (to Au)"}, "Au3": {"isomer_shift_mm_per_s": null, "quadrupole_splitting_mm_per_s": -2.56, "Vzz_1e21_V_per_m2": -23.1, "asymmetry": 0.51, "Vzz_axis": "at right angles to c"}}}, "structure": {"cell": {"a": 9.545, "c": 14.143}, "sites": [["Ca", "6c", 0, 0, 0.3445], ["Ag", "6c", 0, 0, 0.0979], ["Au", "9d", 0.5, 0, 0.5], ["Au", "18f", 0.3079, 0, 0], ["Au", "18h", 0.1643, 0.8357, 0.4859]], "relaxed_in": "r²SCAN", "starting_structure": "a calculated one from the Alexandria database"}, "ground_state": {"method": "r²SCAN", "program": "dft", "energy_above_hull_meV_per_atom": 27, "magnetic_order": "none"}, "notes_on_the_results": {"notes": ["The parameters are for atoms at rest. Velocities are for the γ ray of 77.3 keV. The splitting has the sign of eQVzz, for the ground level's tabulated quadrupole moment Q of +547 mb (Stone, IAEA, INDC(NDS)-0833, 2021). A site's number counts its element's sites in the structure's order.", "At Au1 the isomer shift comes out as +0.75 mm/s.", "At Au2 the isomer shift comes out as +1.01 mm/s.", "At Au3 the isomer shift comes out as +0.89 mm/s.", "By Löwdin's projections in the DFT code, Au1's d orbitals hold 9.74 electrons, and dxy + dx²−y² − (dxz + dyz)/2 − dz² is −0.03, with z along the axis of Vzz; Au2's d orbitals hold 9.77 electrons, and dxy + dx²−y² − (dxz + dyz)/2 − dz² is +0.03, with z along the axis of Vzz; Au3's d orbitals hold 9.75 electrons, and dxy + dx²−y² − (dxz + dyz)/2 − dz² is +0.04, with z along the axis of Vzz. These counts move charge from anions to cations, so they compare only between sites with like neighbours, and to about 0.03 electron. A positive imbalance makes Vzz more positive, but uneven p orbitals, which aren't counted, often outweigh it.", "The isomer shift is against a source in Pt, from the density at the nucleus by a straight line that is fitted to the measured shifts of 12 sites. It misses those by nearly a fifth of their range, so the shift isn't given as a value."]}, "run_times": {"this_property": ["r²SCAN single point with electric field gradients (19 atoms, 9×9×9 k-mesh): 92 s on 16 vCPUs (Intel Xeon).", "r²SCAN single point with electric field gradients on a coarser k-mesh as a check (19 atoms, 7×7×7 k-mesh): 2.6 min on 4 vCPUs (Intel Xeon).", "r²SCAN single point (19 atoms, 256 k-points): 32 s on 16 vCPUs (Intel Xeon).", "Together these used 43 vCPU-minutes."]}}